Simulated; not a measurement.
{"formula": "Ba2EuO4", "space_group": "I4/mmm", "property": "Mössbauer parameters", "of": {"nucleus": "151Eu"}, "method": {"name": "r²SCAN", "program": "dft", "known_error": "In our tests its isomer shifts missed 26 measured ones by 1.3 mm/s on average, of a range of 14."}, "notes": ["The parameters are for atoms at rest. Velocities are for the γ ray of 21.54 keV. The coupling is eQVzz, for the ground level's tabulated quadrupole moment Q of +903 mb (Stone, IAEA, INDC(NDS)-0833, 2021).", "The isomer shift is against EuF₃, from the density at the nucleus by a straight line that is fitted to the measured shifts of 26 sites. It spreads the shifts of Eu(II) about half as widely again as they are measured. For Eu(III) it has held only in oxides and a fluoride. Beside Cl and Br, r²SCAN left that ion partly divalent, and its shift 4 mm/s too low. We haven't compared this nucleus's calculated couplings with measured ones.", "Spin–orbit coupling is left out, which can move the gradients at and beside Eu. In our tests it moved some heavy elements' by next to nothing, and Bi's in Bi₂Se₃ by over half.", "The gradients are those of the magnetic state, whose order, uneven filling of the orbitals or slight distortion can give a site a gradient or an asymmetry that the structure's symmetry forbids.", "In a metal, Eu that is really trivalent or of intermediate valence can come out too nearly divalent, with a shift that is several mm/s too low.", "The remaining notes are on the crystal's structure and ground state.", "r²SCAN puts Eu's filled 4f levels too high, which narrows the gap of a compound of divalent Eu or closes it, and its volume can be 5% too small. It also binds trivalent Eu too weakly, by about 0.6 eV for each Eu atom beyond its usual error, in our test against measurement.", "Without a U, r²SCAN can turn an insulating oxide or halide with moments into a metal.", "r²SCAN can choose the wrong magnetic order in a metal."], "caution": "The crystal's structure or ground state is in some doubt; see the notes after the results.", "values": {"sites": {"Eu": {"isomer_shift_mm_per_s": 7.6, "quadrupole_coupling_mm_per_s": null}}}, "structure": {"cell": {"a": 4.389, "c": 13.392}, "sites": [["Ba", "4e", 0, 0, 0.3548], ["Eu", "2a", 0, 0, 0], ["O", "4c", 0, 0.5, 0], ["O", "4e", 0, 0, 0.1658]], "relaxed_in": "r²SCAN", "starting_structure": "a calculated one from the Alexandria database"}, "ground_state": {"method": "r²SCAN", "program": "dft", "energy_above_hull_meV_per_atom": 16, "magnetic_order": "ferromagnetic", "kind_of_order_is_decided_in_this_method": false}, "notes_on_the_results": {"notes": ["At Eu the calculation gives a quadrupole coupling eQVzz of +11.63 mm/s, from Vzz = +9.25 along c (towards a neighbouring O) and η = 0, with Vzz in 10²¹ V/m².", "No quadrupole coupling is given as a value, since the f shell isn't half full, and this calculation can't be relied on for which of its orbitals are filled.", "No hyperfine field is given, since in our tests at Eu and Gd its contact part was 3 to 8 times the whole measured field.", "The remaining notes are on the crystal's structure and ground state.", "Its Eu has a moment of about 6 μB, which marks it as trivalent, or nearly so. The real trivalent ion has no moment in its ground state, since its orbital moment, which is left out here, cancels its spin. r²SCAN also puts its one empty majority-spin 4f level at or just above the Fermi level, which closes any real gap or makes it far too narrow.", "The magnetic order is undecided, since the lowest states are too close to rank with confidence."]}, "run_times": {"this_property": ["r²SCAN single point with electric field gradients, 2 runs (7 atoms, spin-polarised): 30 s (1,600 k-points) and 57 s (3,087 k-points) on 16 vCPUs (Intel Xeon)."]}}